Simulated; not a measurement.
{"formula": "RuP2", "space_group": "Pnnm", "property": "the gap, split-off energies, and Rashba and valley splittings of an insulator", "method": {"name": "a study of the band edges with spin–orbit coupling, starting from the crystal as relaxed in r²SCAN", "program": "dft", "settings": {"functional": "r2SCAN"}, "run_in": "r²SCAN with spin–orbit coupling", "as_run": ["The DFT code calculated the crystal again in r²SCAN with spin–orbit coupling, self-consistently and with no atom moved."], "in_general": "The DFT code finds the band edges self-consistently with spin–orbit coupling, on the ground state's structure. A Rashba or other linear coefficient is half the slope at which the spins' branches part, from where time reversal joins them. In r²SCAN, split-off energies lie typically 5% under the measurements in Carrier and Wei (arXiv:cond-mat/0403409). One giant Rashba splitting matches Sakano's photoemission (arXiv:1205.3005). The gaps are too narrow. The DFT code gives the levels and spins. Our own scripts take their differences and slopes, and take the crystal field out of a split-off energy by Hopfield's model."}, "notes": ["The DFT code calculated the crystal again in r²SCAN with spin–orbit coupling, self-consistently and with no atom moved.", "The crystal has an inversion, which with time reversal keeps every level twofold, so no band's spins are split."], "structure": {"cell": {"a": 5.116, "b": 5.902, "c": 2.896}, "sites": [["Ru", "2a", 0, 0, 0], ["P", "4g", 0.1628, 0.3736, 0]], "relaxed_in": "r²SCAN", "starting_structure": "a measured one from the Crystallography Open Database"}, "values": {"band_gap_with_spin–orbit_coupling_in_r²SCAN_in_eV": 0.62, "split-off_energy_of_the_valence_edge_in_r²SCAN_in_eV": null, "spin_splitting_at_the_valence_edge_in_r²SCAN_in_meV": 0, "linear_coefficient_of_the_valence_edge's_spin_splitting_in_r²SCAN_in_eV_Å": 0, "share_of_Rashba's_pattern_in_the_valence_edge's_spins_in_r²SCAN_in_%": 0, "share_of_the_valence_edge's_spins_on_one_axis_in_r²SCAN_in_%": null, "overall_share_of_the_valence_edge's_spins_on_one_axis_in_r²SCAN_in_%": null, "split-off_energy_of_the_conduction_edge_in_r²SCAN_in_eV": null, "spin_splitting_at_the_conduction_edge_in_r²SCAN_in_meV": 0, "linear_coefficient_of_the_conduction_edge's_spin_splitting_in_r²SCAN_in_eV_Å": 0, "share_of_Rashba's_pattern_in_the_conduction_edge's_spins_in_r²SCAN_in_%": 0, "share_of_the_conduction_edge's_spins_on_one_axis_in_r²SCAN_in_%": null, "overall_share_of_the_conduction_edge's_spins_on_one_axis_in_r²SCAN_in_%": null, "valley_splitting_of_the_valence_edge_in_r²SCAN_in_meV": 0}, "notes_on_the_results": {"notes": ["Band gap with the coupling: 0.62 eV, indirect, from a point near k = (0.5, 0.5, 0.14) to a point near k = (0, 0, 0.22), against 0.62 eV without it. Here k is in the reciprocal axes of the conventional cell.", "Without the coupling, neither edge is a threefold level that lies clear of the other bands, so no split-off energy is given."]}, "run_times": {"this_calculation": ["r²SCAN+SOC single point with band energies (6 atoms, 168 k-points, with a search for the band edges over many further k-points): 7 s on 16 vCPUs (Intel Xeon)."]}}